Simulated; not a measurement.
{"formula": "K2UPuO6", "space_group": "Fm-3m", "property": "refractive index and optical absorption", "method": {"name": "r²SCAN by independent particles, moved to HSE06's gap, without excitons, local fields, phonons or spin–orbit coupling", "program": "dft", "known_error": "We have no test on magnets, and in our tests on 54 other crystals with direct gaps over 1.2 eV, it missed the refractive index measured below the gap by 3% on average."}, "notes": ["Spin–orbit coupling, which is left out, splits a partly filled f shell, and may change the gap and this spectrum markedly.", "The onsets share the error of HSE06's gap. We have no test on such magnets, and in our tests on four magnetic dioxides of actinides HSE06 missed the measured gap by 0.3 eV on average.", "The remaining notes are on the crystal's structure and ground state.", "A partly filled 5f shell has several states in r²SCAN, and a calculation can end in one that is up to 0.1 eV per atom above the lowest, with another gap and another ranking of the magnetic orders.", "r²SCAN puts the filled 5f levels of plutonium too high and the empty ones too low, so the real gap may be much wider than r²SCAN's, as it was by 1.5 to 2 eV in our tests of three dioxides.", "The ground state's two gaps alone don't show whether spin–orbit coupling has inverted the bands.", "With spin–orbit coupling a gap in r²SCAN is usually too narrow, unless the bands are inverted, so it needn't be nearer the real one than the gap without.", "r²SCAN can choose the wrong magnetic order, or give one to a crystal that really has none."], "caution": "Some of these results are doubtful; see the notes after them.", "values": {"refractive_index_at_long_wavelengths": 2.05, "electronic_permittivity": 4.2, "refractive_index_at_589_nm": 2.12, "abbe_number": 18, "onset_of_direct_absorption_at_1_per_μm_eV": 3.37, "onset_above_band_gap_eV": 0.49, "onset_of_direct_absorption_at_10_per_μm_eV": 3.75, "direct_absorption_at_589_nm_per_μm": 0, "efficiency_of_an_ideal_solar_cell_0.5_μm_thick_by_direct_absorption_percent": 1.8}, "structure": {"cell": {"a": 8.607}, "sites": [["K", "8c", 0.25, 0.25, 0.25], ["U", "4a", 0, 0, 0], ["Pu", "4b", 0.5, 0.5, 0.5], ["O", "24e", 0.2422, 0, 0]], "relaxed_in": "r²SCAN", "starting_structure": "a calculated one from the Alexandria database"}, "ground_state": {"method": "r²SCAN", "program": "dft", "energy_above_hull_meV_per_atom": 41, "magnetic_order": "ferromagnetic"}, "notes_on_the_results": {"notes": ["Every transition is moved up by 2.11 eV, which makes the least direct gap 3.14 eV, as in HSE06. The band gap in HSE06 is 2.88 eV, and without phonons nothing is absorbed between the two.", "The transition across r²SCAN's least direct gap, at X, is forbidden or nearly so: its Kane energy 2|p|²/m is under 0.01 eV. No transition at that point up to 3.0 eV higher has a mean Kane energy of 1 eV.", "The polarisations' onsets lie close together: their spread, from where one reaches 1 per μm to where all do, is 0.02 eV.", "Up to 10 eV, the mean ε₂, smoothed by 0.1 eV, has peaks of 2.2 at 4.2 eV, 4.3 at 5.7 eV and 5.5 at 7.9 eV.", "Sunlight (AM1.5G) offers 2.6 mA/cm² above the band gap of 2.88 eV, of which a film 500 nm thick on a mirror, with no reflection at its front, absorbs 0.8 by direct transitions. With only the radiative loss of a perfect absorber with that gap, a film's efficiency would be 1.8%. That is as uncertain as the absorption near the edge.", "The shift exceeds the gap that it corrects, so the strength of the absorption near the edge is uncertain. Where that absorption is strong, the index is uncertain too, even at long wavelengths. In a magnet one shift for all transitions is crude, and those within an ion's own shell, which colour many such crystals, are missing. Its magnetic order, with its orbitals, has less symmetry than the given structure, and so adds to any difference between polarisations. Domains, or warmth, would average that part out. With uranium and Pu, spin–orbit coupling could lower the edge by anything from almost nothing to about 1.2 eV, and no value from this spectrum is corrected for that. If p, d or f levels of uranium and Pu form a band edge, spin–orbit coupling mixes them, which can brighten a weak or forbidden transition, though not one that parity forbids. r²SCAN misplaces the f levels of uranium and Pu, so the transitions from or to them are unreliable.", "The order of its spins splits polarisations that the given structure makes alike, so the spread of the onsets is unsure, and the birefringence may owe something to that order.", "The remaining notes are on the crystal's structure and ground state.", "The ground state's moments on plutonium are the spins alone, without the orbital moments that spin–orbit coupling brings. The real moments on plutonium, and their order, may be quite different, or they may vanish.", "A distortion to a lower symmetry strains the crystal by up to 0.6% and shifts atoms by up to 0.02 Å, which is averaged out in the structure that is given."]}, "run_times": {"this_property": ["HSE06 single point with band energies, 2 runs (10 atoms, 48 k-points, bands at 3 k-points, spin-polarised): 3.6 to 3.9 min each on 16 vCPUs.", "PBEsol+U single point, 2 runs (10 atoms, 16 k-points, spin-polarised): 15 to 16 s each on 4 vCPUs (Intel Xeon).", "PBEsol+U search for the lowest filling of the orbitals (10 atoms, 16 k-points, spin-polarised, light settings): 90 s on 4 vCPUs (Intel Xeon).", "r²SCAN single point with independent-particle optics, 2 runs (10 atoms, 6×6×6 k-mesh, spin-polarised): 65 s (1 k-point for the optics, 38 empty bands) and 3.8 min (58 empty bands, k·p interpolation between the k-points) on 16 vCPUs.", "Together these used 3.4 vCPU-hours."]}}